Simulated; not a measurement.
{"material": "amorphous SiO₂/largely crystalline HfO₂ with an oxide layer of La", "family": "dipole layers between amorphous silica and largely crystalline hafnia", "design": {"dopant": "La", "codopant": null, "share": 50}, "added_cations_1e14_per_cm2": {"La": 7.26}, "method": "Learned potentials made this structure. NEP89 quenched the two films, and PET-MAD relaxed them, and then, with every mass set to 25 u, melted the middle of the stack at 5000 K, held it at 3200 K for 4.5 ps, cooled it to 1400 K in 9 ps and then to 100 K, and relaxed it. r²SCAN at 500 eV (PAW, Γ point, dipole correction) then relaxed it for up to 12 steps, towards 0.12 eV/Å. Atoms tagged 0 stayed where the potentials put them, and those tagged 2 moved as one body. The undoped stacks' and crystalline oxides' values were calculated beforehand in the DFT code, with the same PAW files. A threshold shift is the vacuum step of a blank, which is the same stack with a layer of HfO₂, less this stack's.", "check_against_measurements": "This method missed its check: for six elements, differences between mean shifts were 0.32 V off, where 0.25 was allowed and predicting no change gives 0.44. That supports a large change's direction, and not its size. The other quantities are unchecked.", "limits": "There is no silicon channel, gate metal or fixed charge, and the layer was put at the interface by hand. The potentials have no explicit long-range electrostatics. PET-MAD's energies favour large dipoles more than r²SCAN's do, so it probably exaggerates differences between layers. The slab's free faces can set its gap. The melt's height is fixed by an assumed volume for each oxide, which the added thickness mostly repeats.", "note": "This is one small glass. Its step scatters from glass to glass by 0.6 to 1.2 V, depending on the layer, so only the mean of many is a prediction. A state's shares are as the DFT code divides it among the atoms, and another division would give other shares.", "zero_of_the_shifts": "The blank only adds HfO₂ to HfO₂, which should shift nothing, yet its vacuum step lies 0.26 ± 0.05 V from that of the stack with no layer, for an unknown cause. So the zero of these shifts is unsure by about that much, and those from the blank were mostly more negative than the measured ones.", "threshold_shift_of_all_cells_V": {"mean": -0.573, "standard_error": 0.06, "cells": 127, "mean_from_the_stack_with_no_layer": -0.309}, "r2SCAN": {"vacuum_step_hafnia_less_silica_eV": -1.318, "slab_gap_eV": 3.742, "highest_filled_state_shares": {"Si": 0.01, "O": 0.91, "Hf": 0.01, "La": 0.07}, "lowest_empty_state_shares": {"Si": 0.0, "O": 0.39, "Hf": 0.61, "La": 0.0}, "threshold_shift_V": -0.283, "largest_force_left_eV_per_angstrom": 0.836, "dopants": {"La": {"effective_coordination_number": 5.13, "oxygen_bond_angstrom": 2.391, "share_of_its_oxygens_on_Si": 0.41, "share_of_its_oxygens_on_Hf": 0.55}}, "Si_O_Si_bridges": 43, "oxygens_on_one_Si": 10, "O_O_bonds": 0}, "structure_from_the_learned_potentials": {"cell_angstrom": [10.5, 10.5, 30.0], "elements": "Si Si Si Si O Si O O O O O O O O Si O Si O O O O Si Si O Si O Si Si O Si O Si O O Si O O Si Si O Si O O O Si O Si O O O O O O O O Si O O O Si O O O O O O Si O O O Si O O O O Hf Hf Hf O O Hf O Hf O Hf O O Hf O O Hf Hf O O Hf Hf O O Hf Hf O O O O Hf O O Hf O Hf O O Hf O O O O O O O Hf O O O O Hf Hf O O O O O Hf Hf O O O O O O O O Hf Hf O O La La O O La La O O O O O La O O La La O La", "tags": "10110101010010101001100110010000001010010001110011011111001011010101111012222222211112211112212111111122111221212121221211121121221112221212222211111111111111111111", "positions_angstrom": [[6.922, 9.574, 14.228], [0.029, 0.477, 6.483], [4.209, 1.222, 11.161], [1.392, 0.953, 10.098], [0.359, 4.674, 5.844], [9.824, 3.144, 11.007], [9.82, 3.483, 7.866], [10.245, 9.876, 12.514], [0.684, 6.24, 8.054], [7.655, 10.064, 12.81], [0.181, 1.954, 5.832], [3.672, 9.9, 8.135], [8.791, 7.745, 12.206], [10.15, 7.222, 5.855], [4.255, 4.021, 9.719], [7.643, 7.976, 5.933], [10.452, 5.776, 9.433], [6.54, 6.491, 7.731], [8.519, 3.264, 5.563], [3.079, 8.756, 10.52], [9.036, 6.061, 14.515], [5.299, 6.483, 8.743], [2.772, 0.63, 7.534], [0.237, 4.327, 10.252], [8.849, 9.375, 11.909], [7.267, 3.893, 7.785], [9.726, 9.904, 9.004], [3.063, 5.096, 13.398], [4.418, 3.445, 8.234], [9.18, 8.419, 6.36], [9.658, 9.838, 5.684], [4.358, 3.107, 6.664], [4.987, 6.878, 5.652], [2.139, 1.494, 8.762], [1.888, 5.332, 11.264], [1.559, 10.446, 6.692], [8.168, 4.424, 16.948], [0.732, 6.16, 6.424], [6.57, 6.749, 6.143], [5.26, 8.012, 9.314], [3.713, 6.039, 6.315], [9.44, 8.628, 7.979], [3.912, 6.239, 7.919], [4.656, 2.75, 10.679], [4.217, 9.26, 9.564], [5.327, 9.575, 14.05], [8.556, 4.02, 8.74], [9.779, 0.637, 7.928], [4.938, 0.099, 10.251], [7.084, 5.818, 12.761], [2.232, 6.563, 5.922], [0.179, 1.83, 10.668], [5.35, 5.256, 9.846], [7.4, 8.021, 14.377], [8.423, 3.161, 10.097], [8.074, 6.857, 13.423], [7.074, 5.351, 5.492], [8.817, 5.601, 9.063], [9.325, 3.377, 12.471], [9.993, 3.36, 6.255], [0.834, 6.522, 10.629], [2.585, 0.965, 11.195], [3.708, 4.437, 5.967], [0.711, 10.0, 9.728], [3.584, 1.677, 6.575], [2.778, 5.647, 14.847], [7.146, 3.866, 6.161], [2.802, 4.599, 10.112], [4.716, 1.192, 12.689], [8.72, 9.74, 10.283], [4.219, 0.261, 13.982], [5.812, 2.971, 5.93], [0.826, 3.368, 16.93], [0.739, 6.675, 24.455], [7.742, 6.674, 24.448], [4.242, 0.056, 22.977], [5.991, 2.72, 24.078], [7.741, 0.058, 22.979], [5.991, 4.191, 22.685], [9.493, 6.719, 22.492], [9.49, 2.72, 24.084], [4.513, 7.883, 20.064], [0.729, 9.933, 18.885], [9.936, 8.574, 19.559], [9.096, 6.258, 16.559], [5.992, 6.718, 22.492], [9.492, 4.191, 22.694], [4.047, 4.199, 18.866], [3.99, 8.715, 17.221], [4.144, 5.477, 20.862], [4.028, 9.505, 18.936], [7.742, 5.306, 22.975], [7.737, 3.868, 24.505], [0.734, 5.932, 20.689], [0.742, 5.308, 22.98], [7.846, 4.132, 19.028], [4.21, 0.293, 20.871], [6.811, 2.441, 18.471], [0.711, 4.56, 18.431], [2.692, 1.694, 20.429], [9.552, 0.614, 18.67], [4.119, 3.182, 17.248], [2.488, 1.471, 22.495], [2.49, 9.444, 22.694], [9.319, 1.645, 20.395], [1.023, 9.786, 16.952], [5.939, 5.16, 18.908], [0.739, 0.058, 22.98], [5.993, 1.468, 22.495], [5.982, 6.56, 20.386], [2.487, 6.722, 22.497], [0.29, 1.46, 15.031], [4.241, 5.306, 22.976], [1.705, 4.351, 12.593], [4.243, 6.673, 24.45], [7.436, 7.8, 19.848], [9.49, 9.442, 22.689], [4.242, 3.865, 24.503], [5.74, 0.075, 18.753], [5.992, 9.44, 22.688], [6.105, 1.484, 20.248], [7.766, 0.255, 20.782], [7.771, 5.47, 20.86], [0.741, 1.425, 24.455], [2.121, 3.373, 19.486], [9.313, 6.915, 20.364], [2.491, 2.72, 24.08], [0.775, 0.685, 20.741], [7.74, 9.116, 24.505], [0.738, 9.118, 24.506], [2.133, 8.579, 19.57], [9.296, 5.778, 18.737], [2.595, 6.8, 20.341], [2.49, 7.97, 24.082], [4.242, 9.115, 24.504], [0.741, 3.868, 24.508], [4.4, 4.247, 13.239], [7.741, 1.425, 24.454], [2.623, 5.734, 18.597], [4.24, 1.423, 24.449], [2.491, 4.192, 22.691], [9.49, 1.471, 22.498], [5.992, 7.968, 24.078], [9.49, 7.969, 24.078], [7.41, 2.986, 14.506], [2.773, 10.124, 13.868], [1.769, 8.633, 12.351], [7.815, 9.535, 18.316], [2.591, 0.593, 18.729], [4.303, 1.23, 15.27], [6.171, 2.273, 16.239], [2.296, 7.453, 16.17], [0.491, 6.006, 16.885], [9.79, 3.355, 19.4], [4.485, 2.757, 20.231], [2.9, 6.312, 12.184], [7.424, 10.453, 15.496], [6.515, 3.706, 12.563], [7.657, 2.815, 20.703], [0.917, 8.129, 14.52], [10.025, 9.79, 15.065], [2.196, 1.594, 16.376], [8.798, 8.148, 16.827], [9.704, 3.408, 14.798]]}, "structure_after_r2SCAN": {"cell_angstrom": [10.5, 10.5, 30.0], "elements": "Si Si Si Si O Si O O O O O O O O Si O Si O O O O Si Si O Si O Si Si O Si O Si O O Si O O Si Si O Si O O O Si O Si O O O O O O O O Si O O O Si O O O O O O Si O O O Si O O O O Hf Hf Hf O O Hf O Hf O Hf O O Hf O O Hf Hf O O Hf Hf O O Hf Hf O O O O Hf O O Hf O Hf O O Hf O O O O O O O Hf O O O O Hf Hf O O O O O Hf Hf O O O O O O O O Hf Hf O O La La O O La La O O O O O La O O La La O La", "tags": "10110101010010101001100110010000001010010001110011011111001011010101111012222222211112211112212111111122111221212121221211121121221112221212222211111111111111111111", "positions_angstrom": [[7.229, 9.72, 14.24], [0.029, 0.477, 6.483], [4.233, 1.242, 11.139], [1.408, 0.931, 10.104], [0.359, 4.674, 5.844], [9.84, 3.144, 10.98], [9.82, 3.483, 7.866], [10.467, 9.998, 12.402], [0.684, 6.24, 8.054], [7.9, 10.26, 12.817], [0.181, 1.954, 5.832], [3.672, 9.9, 8.135], [8.935, 7.925, 12.005], [10.15, 7.222, 5.855], [4.271, 4.002, 9.712], [7.643, 7.976, 5.933], [10.446, 5.777, 9.421], [6.54, 6.491, 7.731], [8.519, 3.264, 5.563], [3.046, 8.883, 10.547], [9.548, 6.325, 14.136], [5.299, 6.483, 8.743], [2.772, 0.63, 7.534], [0.232, 4.353, 10.259], [9.022, 9.553, 11.857], [7.267, 3.893, 7.785], [9.726, 9.904, 9.004], [3.323, 5.543, 13.146], [4.418, 3.445, 8.234], [9.18, 8.419, 6.36], [9.658, 9.838, 5.684], [4.358, 3.107, 6.664], [4.987, 6.878, 5.652], [2.139, 1.494, 8.762], [1.988, 5.401, 11.12], [1.559, 10.446, 6.692], [8.99, 5.205, 16.612], [0.732, 6.16, 6.424], [6.57, 6.749, 6.143], [5.219, 8.006, 9.335], [3.713, 6.039, 6.315], [9.44, 8.628, 7.979], [3.912, 6.239, 7.919], [4.703, 2.772, 10.7], [4.21, 9.286, 9.573], [5.626, 9.684, 14.108], [8.556, 4.02, 8.74], [9.779, 0.637, 7.928], [4.955, 0.13, 10.212], [7.305, 5.99, 12.73], [2.232, 6.563, 5.922], [0.187, 1.834, 10.629], [5.347, 5.25, 9.841], [7.769, 8.176, 14.351], [8.42, 3.167, 10.098], [8.358, 7.042, 13.281], [7.074, 5.351, 5.492], [8.817, 5.601, 9.063], [9.373, 3.407, 12.446], [9.993, 3.36, 6.255], [0.869, 6.554, 10.564], [2.604, 1.046, 11.202], [3.708, 4.437, 5.967], [0.727, 9.986, 9.689], [3.584, 1.677, 6.575], [3.127, 6.625, 14.271], [7.146, 3.866, 6.161], [2.761, 4.474, 10.025], [4.766, 1.161, 12.648], [8.725, 9.911, 10.268], [4.406, 0.254, 13.981], [5.812, 2.971, 5.93], [1.292, 4.244, 16.548], [1.378, 7.408, 24.131], [8.381, 7.408, 24.124], [4.881, 0.789, 22.654], [6.63, 3.453, 23.754], [8.38, 0.791, 22.655], [6.63, 4.924, 22.361], [10.132, 7.452, 22.168], [10.129, 3.453, 23.761], [5.146, 8.596, 19.856], [1.352, 10.591, 18.621], [10.55, 9.308, 19.357], [10.039, 7.093, 16.064], [6.631, 7.452, 22.168], [10.131, 4.924, 22.37], [4.723, 4.866, 18.511], [4.71, 9.319, 17.032], [4.804, 6.153, 20.556], [4.659, 10.188, 18.701], [8.381, 6.039, 22.651], [8.376, 4.601, 24.181], [1.394, 6.599, 20.38], [1.381, 6.041, 22.657], [8.494, 4.879, 18.582], [4.849, 1.008, 20.555], [7.357, 3.216, 18.107], [1.34, 5.315, 18.163], [3.318, 2.398, 20.105], [10.206, 1.332, 18.334], [4.607, 3.79, 16.922], [3.127, 2.204, 22.172], [3.129, 10.177, 22.37], [9.956, 2.38, 20.062], [1.59, 10.402, 16.684], [6.574, 5.888, 18.547], [1.378, 0.791, 22.657], [6.632, 2.201, 22.171], [6.616, 7.229, 20.069], [3.126, 7.455, 22.173], [0.661, 2.027, 14.92], [4.88, 6.04, 22.652], [1.84, 4.746, 12.635], [4.882, 7.406, 24.127], [8.063, 8.493, 19.596], [10.129, 10.175, 22.365], [4.881, 4.598, 24.18], [6.344, 0.842, 18.4], [6.631, 10.173, 22.364], [6.75, 2.246, 19.927], [8.395, 0.988, 20.453], [8.396, 6.167, 20.542], [1.38, 2.158, 24.132], [2.744, 4.035, 19.109], [9.942, 7.588, 20.046], [3.13, 3.453, 23.757], [1.405, 1.385, 20.44], [8.379, 9.85, 24.182], [1.377, 9.851, 24.182], [2.772, 9.234, 19.228], [9.958, 6.507, 18.429], [3.26, 7.471, 20.021], [3.129, 8.703, 23.758], [4.881, 9.848, 24.181], [1.38, 4.601, 24.184], [4.535, 4.557, 13.182], [8.38, 2.158, 24.131], [3.376, 6.412, 18.304], [4.879, 2.156, 24.126], [3.13, 4.926, 22.368], [10.13, 2.204, 22.174], [6.63, 8.702, 23.754], [10.129, 8.702, 23.754], [7.513, 3.278, 14.522], [3.047, 9.892, 13.941], [1.865, 8.486, 12.405], [8.442, 10.191, 18.132], [3.206, 1.256, 18.439], [4.426, 1.347, 15.167], [6.378, 2.308, 16.183], [2.949, 8.276, 15.919], [1.319, 6.907, 16.871], [10.416, 4.066, 19.065], [5.102, 3.464, 19.918], [3.181, 6.407, 11.697], [7.745, 10.692, 15.433], [6.68, 3.891, 12.539], [8.29, 3.538, 20.323], [0.754, 8.327, 14.668], [10.372, 10.412, 14.888], [2.523, 2.36, 16.207], [9.365, 8.798, 16.627], [9.842, 3.9, 14.737]]}, "run_times": ["melt and quench of 2 cells with the learned potential PET-MAD, 64 runs (164 atoms): 2,375 to 5,383 s each on 4 vCPUs (AMD EPYC, Intel Xeon).", "r²SCAN relaxation, 128 runs (164 atoms): 133 to 978 s each on 16 vCPUs (AMD EPYC, Intel Xeon).", "HSE06 single point, 4 runs (164 atoms): 462 to 799 s each on 16 vCPUs (AMD EPYC, Intel Xeon)."]}